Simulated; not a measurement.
{"formula": "CaCuNpSe3", "space_group": "Cmcm", "property": "magnetic ground state among collinear orders", "method": {"name": "r²SCAN", "program": "dft", "known_error": "On compounds of Ce, Yb and the actinides in our tests, it told rightly whether a magnet has a net moment or is an antiferromagnet in 29 of 41, and gave moments to 30 of 43 that have no magnetic order."}, "notes": ["The moments are spins alone, and a site's is that within a sphere whose radius is about 0.4 of its atom's shortest bond.", "The values with spin–orbit coupling rest on a further run, with no atom moved and the spins started along c. All the others leave it out. A small change in an actinide's spin doesn't show that the coupling matters little.", "A partly filled 5f shell has several states in r²SCAN, and a calculation can end in one that is up to 0.1 eV per atom above the lowest, with another gap and another ranking of the magnetic orders.", "The moments on neptunium are the spins alone, without the orbital moment, which opposes the spin and is usually as large or larger. The real moments on neptunium, and their order, may be quite different, or they may vanish.", "r²SCAN puts the filled 5f levels of neptunium too high and the empty ones too low, so the real gap may be much wider than r²SCAN's.", "The ground state's two gaps alone don't show whether spin–orbit coupling has inverted the bands.", "With spin–orbit coupling a gap in r²SCAN is usually too narrow, unless the bands are inverted, so it needn't be nearer the real one than the gap without."], "caution": "Some of these results are doubtful; see the notes after them.", "values": {"magnetic_order": "ferromagnetic", "kind_of_order_is_decided_in_this_method": false, "net_moment_μB_per_formula_unit": 4.0, "magnetisation_T": 0.32, "site_moments_μB": {"Np": 3.73}, "with_spin_orbit": {"sizes_of_spin_moments_μB": {"Np": 3.58}, "net_spin_moment_μB_per_formula_unit": 3.88}, "without_it_on_the_same_k_points": {"sizes_of_spin_moments_μB": {"Np": 3.73}, "net_spin_moment_μB_per_formula_unit": 4.0}, "list_of_orders": [{"order": "parallel spins", "energy_meV_per_magnetic_atom": 0}, {"order": "spins opposed in none of the Np–Np pairs at 4.05 Å, all at 5.47 Å and all at 6.91 Å", "energy_meV_per_magnetic_atom": 0.3}, {"order": "spins opposed in none of the Np–Np pairs at 4.05 Å, half at 5.47 Å and all at 6.91 Å", "energy_meV_per_magnetic_atom": 0.5}, {"order": "spins opposed in none of the Np–Np pairs at 4.05 Å, none at 5.47 Å and all at 6.91 Å", "energy_meV_per_magnetic_atom": 0.6}, {"order": "spins opposed in all of the Np–Np pairs at 4.05 Å, half at 5.47 Å and half at 6.91 Å", "energy_meV_per_magnetic_atom": 2.9}]}, "structure": {"cell": {"a": 4.047, "b": 13.217, "c": 10.94}, "sites": [["Ca", "4c", 0, 0.2449, 0.25], ["Cu", "4c", 0, 0.5238, 0.25], ["Np", "4a", 0, 0, 0], ["Se", "4c", 0, 0.9129, 0.25], ["Se", "8f", 0, 0.3554, 0.5809]], "relaxed_in": "r²SCAN", "starting_structure": "a calculated one from the Alexandria database"}, "ground_state": {"method": "r²SCAN", "program": "dft", "energy_above_hull_meV_per_atom": 25}, "notes_on_the_results": {"notes": ["By their coarse meshes of k-points, the list's energies can be several meV off.", "The magnetic order is undecided, since the lowest states are too close to rank with confidence. One of them has opposed spins and no net moment, and the values are for another.", "This is the lowest state found from ten collinear starts. The list's distances and energies, per Np, are from rougher runs with fewer k-points, on the structure relaxed from parallel spins. With the full k-points, and relaxed only where that promised a gain, the best other state lies 0.5 meV per Np higher. The gap depends on the order: in r²SCAN and on the same k-points, another state, with opposed spins and no net moment, has a gap that is 0.37 eV wider. In the rougher runs, an opposed order at +2.9 meV per Np has a gap in r²SCAN that is 0.49 eV wider than parallel spins'. The list leaves out further states, from +1.4 up."]}}